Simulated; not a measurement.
{"formula": "La2OSeF2", "space_group": "P6_3/m", "property": "band gap under pressure", "method": {"name": "r²SCAN, from cells of slightly less and more volume with the shape and atoms relaxed, at 0 K", "program": "dft", "known_error": "In our tests of r²SCAN on nine mostly stiff crystals without moments, the gap's dE/d ln V was on average 1.0 eV from the measured one and its dE/dP 7 meV per GPa, though a soft crystal's error per GPa can be many times that."}, "notes": ["The remaining notes are on the crystal's structure and ground state.", "The gap in r²SCAN is typically 20 to 30% too narrow, by our tests."], "caution": "Some of these results are doubtful; see the notes after them.", "values": {"gap_slope_with_pressure_meV_per_GPa": -1.1, "gap_slope_with_log_volume_eV": 0.09, "least_direct_gap_slope_with_log_volume_eV": 0.09, "hydrostatic_bulk_modulus_GPa": 80.2}, "structure": {"cell": {"a": 14.088, "c": 3.992}, "sites": [["La", "6h", 0.0536, 0.2894, 0.25], ["La", "6h", 0.1195, 0.6035, 0.25], ["O", "6h", 0.4286, 0.0156, 0.25], ["Se", "6h", 0.4852, 0.282, 0.25], ["F", "6h", 0.068, 0.752, 0.25], ["F", "6h", 0.2114, 0.1098, 0.25]], "relaxed_in": "r²SCAN", "starting_structure": "a calculated one from the Open Quantum Materials Database"}, "ground_state": {"method": "r²SCAN", "program": "dft", "energy_above_hull_meV_per_atom": 0, "band_gap_eV": 2.98, "magnetic_order": "none"}, "notes_on_the_results": {"notes": ["With 2% less and more volume (steps of 0.02 in ln V), and the shape and atoms relaxed, the pressure changes by +1.68 and −1.52 GPa, which is a bulk modulus of 80.2 GPa. Each 1% of volume changes a by 0.39% and c by 0.22%.", "The r²SCAN gap changes by −3 meV when squeezed and by 0 meV when stretched, so dE/d ln V is 0.09 eV and dE/dP is −1.1 meV per GPa. The two sides differ, so that slope is rough.", "The gap stays direct, so the least direct gap has nearly the same slope.", "A slope of under 1 eV in the volume is within the method's error, so even its sign is unsure."]}, "run_times": {"this_property": ["r²SCAN relaxation in a fixed cell, 5 runs (36 atoms, 90 k-points): from 24 s (1 step) to 1.8 min (5 steps) on 16 vCPUs (Intel Xeon), summing to 5.5 min.", "r²SCAN single point with band energies, 3 runs (36 atoms, 24 k-points): from 25 s (bands at 18 k-points) to 35 s (bands at 31 k-points) on 16 vCPUs (Intel Xeon), summing to 92 s.", "Together these used 1.9 vCPU-hours."]}}